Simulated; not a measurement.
{"formula": "PdV3O9", "space_group": "C2/c", "property": "relaxed structure and formation energy", "method": {"name": "r²SCAN", "program": "dft", "known_error": "On oxides and halides in our tests, it missed measured formation enthalpies by 0.07 eV per atom and volumes by 1% on average. Its competing phases and elements may have used one too. Put on one zero, their energies agreed within 0.13 meV per atom in nine of ten, but about one magnetic run in fifty ended in another state."}, "notes": ["A learned potential took the relaxation's first steps, and DFT finished it. No distortion of lower symmetry was looked for, except any that an order of spins or orbitals brings, so the crystal may be unstable against one.", "The hull is built from a list of measured and predicted phases of these elements, in the same method. Most of those were relaxed by a learned potential and then loosely by DFT, which in a few left the potential's cell as it was.", "In our tests the cohesive energies of 22 transition metals missed by 0.4 eV per atom on average, and a compound carries its elements' errors in proportion.", "A label such as V1 counts that element's sites, in the structure's order.", "The formation energy is relative to fcc Pd (ferromagnetic in r²SCAN, unlike the real metal; the moments lower that metal by about 10 meV per Pd atom), bcc V and O₂ molecules.", "Our list of phases has no other structure of this formula, so none was compared.", "Its gap is called direct or indirect in the zone of the magnetic cell, which is twice as large as the crystal's primitive cell and folds its bands.", "r²SCAN can choose the wrong magnetic order, or give one to a crystal that really has none."], "caution": "Some of these results are doubtful; see the notes after them.", "structure": {"cell": {"a": 13.896, "b": 7.063, "c": 9.958, "beta": 125.1}, "sites": [["Pd", "4c", 0.25, 0.25, 0], ["V", "4e", 0, 0.4849, 0.25], ["V", "8f", 0.1191, 0.1125, 0.1762], ["O", "4a", 0, 0, 0], ["O", "8f", 0.0705, 0.34, 0.1895], ["O", "8f", 0.0981, 0.3818, 0.9106], ["O", "8f", 0.1572, 0.0107, 0.8387], ["O", "8f", 0.238, 0.1303, 0.1708]], "relaxed_in": "r²SCAN", "before_relaxation": {"source": "a calculated one from the Alexandria database", "space_group": "C2/c", "cell": {"a": 14.212, "b": 7.179, "c": 10.204, "beta": 125.33}, "sites": [["Pd", "4c", 0.25, 0.25, 0], ["V", "4e", 0, 0.4832, 0.25], ["V", "8f", 0.1194, 0.111, 0.1758], ["O", "4a", 0, 0, 0], ["O", "8f", 0.0697, 0.3374, 0.1895], ["O", "8f", 0.0994, 0.3841, 0.9107], ["O", "8f", 0.159, 0.0149, 0.8381], ["O", "8f", 0.2369, 0.1296, 0.1679]]}}, "values": {"formation_energy_eV_per_atom": -2.058, "energy_above_hull_meV_per_atom": 41, "cohesive_energy_eV_per_atom": 5.42, "band_gap_eV": 0.51, "gap_is_direct": true, "least_direct_gap_eV": 0.51, "density_g_per_cm3": 3.35, "volume_Å3_per_atom": 15.38, "magnetic_order": "antiferromagnetic", "kind_of_order_is_decided_in_this_method": true, "net_moment_μB_per_formula_unit": 0.0, "dimensions_of_bonding": 3, "is_polar": false, "nearest_neighbours_Å": {"V–O": 1.63, "Pd–O": 1.99}, "neighbours": {"Pd": "6 O (4 at 1.99 and 2 at 2.17 Å) [PdO₆ octahedron]", "V1 and V2": "4 O at 1.63 to 1.78 Å [VO₄ tetrahedron]", "O1": "2 V at 1.76 Å (180° apart)", "O2": "2 V at 1.75 and 1.78 Å (150° apart)", "O3, O4 and O5": "1 V at 1.63 to 1.69 Å and 1 Pd at 1.99 to 2.17 Å (V–O–Pd 129 to 150°)"}, "shortest_distances_of_other_pairs_Å": {"Pd–V": 3.32, "V–V": 3.41}, "lowest_mixture_of_other_formulas": [{"formula": "V2O5", "space_group": "P4/n", "share_of_atoms": 0.808, "formation_energy_eV_per_atom": -2.478, "structure_is_from": "our own calculations"}, {"formula": "Pd2O3", "space_group": "Cmmm", "share_of_atoms": 0.192, "formation_energy_eV_per_atom": -0.51, "structure_is_from": "OQMD"}], "energy_above_that_mixture_meV_per_atom": 41}, "notes_on_the_results": {"notes": ["Through its 6 O, Pd shares corners with 6 V. Through its 4 O, each V shares corners with 2 Pd and 2 V (V–O–V 150 to 180°).", "The V₂O₅ in the mixture lies 12 meV per atom below a measured form, which is in space group Pmmn (COD 2020756).", "Without a U, the gap in r²SCAN of a compound with moments on an open d shell can be several times too narrow."]}, "run_times": {"relaxation_and_ground_state": ["The learned potential PET-OMat, first guess at the structure, which DFT may not use (26 atoms): 7 s on 4 vCPUs (AMD EPYC).", "r²SCAN single point, 15 runs (spin-polarised): from 13 s (26 atoms, 30 k-points) to 66 s (52 atoms, 64 k-points) on 16 vCPUs (AMD EPYC), summing to 7.6 min.", "r²SCAN single point (26 atoms, 48 k-points, light settings): 15 s on 4 vCPUs (AMD EPYC).", "r²SCAN relaxation, 2 runs (spin-polarised): 29 s (26 atoms, 48 k-points, 8 steps) and 91 s (52 atoms, 24 k-points, 7 steps) on 16 vCPUs (AMD EPYC).", "r²SCAN single point with band energies, 2 runs (52 atoms, 64 k-points, spin-polarised): 68 s (bands at 5 k-points) and 2.5 min (bands at 84 k-points) on 16 vCPUs (AMD EPYC).", "Together these used 3.6 vCPU-hours."]}}